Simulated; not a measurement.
{"formula": "CaTe2O5", "space_group": "P2_1/c", "property": "point defect", "of": {"defect": "interstitial Ca"}, "method": {"name": "HSE06 supercell at one k-point, with the atoms held where r²SCAN left them after a search in PBEsol, and corrected for its size", "program": "VASP 6.6.1, with our DFT code for the band gap and the permittivities, and pydefect 0.10.1 for the correction"}, "notes": ["Charges from +2 to 0 were calculated, in a supercell of 64 atoms whose images lie 11.1 Å apart. There, at one mean-value k-point, away from Γ, VASP relaxed seven defect structures with PBEsol, and then, with r²SCAN, the best at each charge that the defect held. A relaxation stops, often at its first step in the second functional, once it is predicted to gain under 4 meV more in the first or 8 meV in the second, and that gain is counted. One that runs out of steps may have up to 50 meV left. The size correction (after Kumagai and Oba) uses a static permittivity of 8.5 to 19.4 by axis.", "VASP then ran HSE06 on three of the defect's structures and on the perfect cell, with the atoms held. Those are the states that were stable in r²SCAN or might become so, and the hybrid hasn't tested any other charge. The valence-band top is the perfect cell's highest level, moved by r²SCAN's step from its k-point to the true top, and the gap of 4.7 eV is HSE06's by our DFT code. These values leave out spin–orbit coupling, which hardly changes the ground state's gap.", "Only its likeliest places were calculated, so a lower one may have been missed. Only the nearest neighbours are listed, so longer bonds may be left out.", "The remaining notes are on the crystal's structure and ground state.", "The gap in r²SCAN is typically 20 to 30% too narrow, by our tests."], "caution": "Some of these results are doubtful; see the notes after them.", "values": {"host_band_gap_eV": 4.72, "stable_charges": [2, 0], "further_charges_may_be_stable": true, "transition_levels": [{"charges": "+2/0", "above_valence_band_eV": 3.59, "below_conduction_band_eV": 1.13}]}, "structure": {"cell": {"a": 9.469, "b": 5.735, "c": 11.093, "beta": 114.76}, "sites": [["Ca", "4e", 0.0221, 0.2012, 0.1396], ["Te", "4e", 0.2612, 0.6809, 0.2215], ["Te", "4e", 0.3492, 0.143, 0.4901], ["O", "4e", 0.1171, 0.6428, 0.5866], ["O", "4e", 0.1391, 0.511, 0.2855], ["O", "4e", 0.2043, 0.522, 0.8453], ["O", "4e", 0.2253, 0.0883, 0.5977], ["O", "4e", 0.4779, 0.6066, 0.0909]], "relaxed_in": "r²SCAN", "starting_structure": "a measured one from the Crystallography Open Database"}, "ground_state": {"method": "r²SCAN", "program": "our DFT code", "energy_above_hull_meV_per_atom": 0, "magnetic_order": "none"}, "notes_on_the_results": {"notes": ["As the Fermi level rises through the gap, the defect's charge goes from +2 to 0. (+2/0) lies 3.59 eV above the valence-band top and 1.13 eV below the conduction-band bottom. It takes more than one electron at once (negative U), and there the charge +1 lies 0.16 eV higher. No negative state was found to be stable in the gap.", "Counting from the valence-band top, the study from r²SCAN's energies, in the same gap, has (+2/+1) at 3.10 eV; (+1/0) unsettled at 3.92 eV. That study's energy at a charge of +1 isn't plain r²SCAN's, whose self-interaction tends to spread a carrier. The trapped electron's energy is taken from its orbital, as calculated in the same structure without that carrier. Not all of that study's levels are settled.", "At a charge of +2, it has 4 O at 2.27 to 2.38 Å. At a charge of 0, it has 4 O at 2.28 to 2.39 Å, and one O atom has moved 0.8 Å away from it.", "With self-interaction taken out, the study in r²SCAN traps an electron 1.62 eV from the conduction-band bottom, at a charge of +1. Methods can differ by half an eV or more on such a carrier, even on one structure.", "No run was made at a negative charge, since the search stops where PBEsol shows no level of the defect's own for more electrons, so such a state isn't ruled out.", "HSE06 often makes so wide a gap too narrow, by a few tenths of an eV or, in the widest, by over 2 eV, so levels may lie further from one edge or both than is given, and one just inside the true gap may be missed."], "on_the_method": {"known_error": "This sort of defect wasn't checked systematically, but donors' levels deeper than 0.1 eV were 0.3 eV from measured ones on average, and anion vacancies' 0.5 eV."}}, "run_times": {"this_property": ["Our DFT code, r²SCAN single point (32 atoms, 16 k-points): 23 s on 4 vCPUs (Intel Xeon 6975P-C).", "Our DFT code, HSE06 single point with band energies (32 atoms, 12 k-points, bands at 1 k-point): 3.1 min on 16 vCPUs (AMD EPYC).", "Our DFT code, r²SCAN single point with band energies (32 atoms, 45 k-points, bands at 4 k-points): 37 s on 16 vCPUs (Intel Xeon).", "Our DFT code, r²SCAN DFPT Γ-point phonons, permittivity and Born charges with their ground state (32 atoms, 16 k-points, further k-points of its own for the field's response): 2.4 min on 16 vCPUs (Intel Xeon).", "pydefect, finite-size charge corrections, 17 runs: 2 to 4 s each on 4 vCPUs, summing to 43 s.", "Its runs, timed or not, include those on the perfect crystal, and the semilocal search for the defect's structures."]}}